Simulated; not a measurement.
{"material": "ZnS with Cd on 33.3% of the cation sites, stress-free", "series": ["ZnS with 16 X on cation sites, in a cell of 48 formula units, stress-free: the element X changes", "ZnS with n Cd on cation sites, in a cell of 48 formula units, stress-free: the number n changes"], "method": "Plane-wave PAW DFT in our DFT code, with static nuclei, in a neutral periodic cell of 48 formula units, Zn32Cd16S48. Structures were searched with the learned potential PET-MAD, which also proposed the steps, and relaxed on r²SCAN+rVV10's forces at the k-point (¼, ¼, ¼). Values in r²SCAN, PBEsol and LDA are each relaxed again in that functional, on its own lattice, and HSE06's are single points on the r²SCAN+rVV10 structures. Energies, gaps and charges are taken on four k-points that include Γ, after a search for lower electronic states, which also tries spin in the main method, and in the others if the gap is narrow. A gap is between the last filled and the first empty level there, a defect's included. The smooth cutoff is centred at 570 eV, or 510 eV in HSE06. The cell's size and c/a are free, and it keeps its hexagonal or cubic shape. The cations are in one fixed quasi-random arrangement. Coordinations are Hoppe's effective ones, with their weighted bond lengths. The layered structure is the wurtzite's own cell, relaxed with each column's mean buckling held at zero, so it needn't be a minimum. Rock salt and zinc blende have a quasi-random arrangement of their own. Two cells' levels are lined up by the mean electrostatic potential at their S atoms. There is no vibrational, surface or interface energy.", "known_errors": ["The checks against measurements give mean differences, for r²SCAN+rVV10 unless another method is named. Our marks were set beforehand. A value's is in brackets, and changes between compositions or stresses have to be within 50% of their size, with 80% going the right way.", "The lattice constant a, against AlScN and GaScN films: 0.8% off on 13 values (mark 1%); the changes are 31% off; 9 of 9 go the right way. This met our marks.", "The ratio c/a, against AlScN, AlBN, GaScN and ZnMgO films: 0.9% off on 20 values (mark 1.5%); the changes are 33% off; 12 of 12 go the right way. This met our marks.", "The HSE06 gap, against AlScN, AlBN, AlYN and ZnMgO films: 12% off on 13 values (mark 10%); the changes are 39% off; 7 of 8 go the right way. This missed our marks.", "The dopant's share past which rock salt is lower than wurtzite, against where it first appears in films: 33% off on 4 values (mark 25%). This missed our marks. It's 49% against 35 to 40% in AlScN, 37% against 58% in ZnMgO, and 19% against 30% in AlCrN.", "Other dopants weren't checked, nor the effects of vacancies or strain.", "VASP's r²SCAN+rVV10 differs by 1% on 7 energies (of 339 meV per formula unit on average).", "In undoped crystals, on 33 energies (of 350 meV per formula unit on average), the differences from the RPA are 3% for r²SCAN+rVV10, 5% for r²SCAN, 9% for PBEsol, 6% for LDA and 4% for HSE06.", "A doped cell's stress-free phases are searched twice, the second time harder. So a lower form may remain.", "Another quasi-random arrangement of the dopants changed 36 energies between phases by 5% on average, and 27 meV per formula unit at most."], "energy_over_the_wurtzite_phase_meV_per_formula_unit": {"layered hexagonal (held flat)": {"r²SCAN+rVV10": 288.9, "r²SCAN": 291.9, "PBEsol": 286.8, "LDA": 303.1, "HSE06": 290.4, "methods_agree_on_the_sign": "yes"}, "zinc blende": {"r²SCAN+rVV10": -4.8, "r²SCAN": -4.4, "PBEsol": -5.2, "LDA": -6.6, "HSE06": -2.7, "methods_agree_on_the_sign": "yes"}}, "lowest_of_these": {"r²SCAN+rVV10": "zinc blende", "r²SCAN": "zinc blende", "PBEsol": "zinc blende", "LDA": "zinc blende", "HSE06": "zinc blende"}, "changes": {"from": "ZnS, stress-free", "the layered hexagonal (held flat) phase's energy over the wurtzite phase's, in meV per formula unit": {"r²SCAN+rVV10": -60.8, "r²SCAN": -57.0, "PBEsol": -54.4, "LDA": -58.5, "HSE06": -44.7, "methods_agree_on_the_sign": "yes"}, "the zinc blende phase's energy over the wurtzite phase's, in meV per formula unit": {"r²SCAN+rVV10": 1.0, "r²SCAN": 0.9, "PBEsol": 0.4, "LDA": 0.3, "HSE06": 0.5, "methods_agree_on_the_sign": "too close to tell"}, "the wurtzite phase's gap, in eV": {"r²SCAN+rVV10": -0.54, "r²SCAN": -0.53, "PBEsol": -0.49, "LDA": -0.53, "HSE06": -0.59, "methods_agree_on_the_sign": "yes"}, "the wurtzite phase's last filled and first empty levels, in eV": {"HSE06": [-0.05, -0.64]}}, "phases": {"wurtzite": {"search": "PET-MAD relaxed 51 starts, of which 51 kept this phase, and r²SCAN+rVV10 refined 2.", "r²SCAN+rVV10": {"a_A": 3.905, "c_A": 6.392, "c_over_a": 1.637, "mean_u": 0.3747, "least_and_most_buckling_of_a_column_A": [0.67, 0.88], "volume_per_cation_site_A3": 42.2, "by_element": {"Zn": {"coordination": 4.0, "bond_A": 2.339, "bader_charge_e": 0.97}, "Cd": {"coordination": 4.0, "bond_A": 2.512, "bader_charge_e": 0.93}, "S": {"coordination": 3.9, "bond_A": 2.382, "bader_charge_e": -0.96}}}, "r²SCAN": {"a_A": 3.922, "c_A": 6.418}, "PBEsol": {"a_A": 3.892, "c_A": 6.373}, "LDA": {"a_A": 3.847, "c_A": 6.306}, "gap_eV": {"r²SCAN+rVV10": 2.24, "r²SCAN": 2.25, "PBEsol": 1.67, "LDA": 1.66, "HSE06": 2.91}}, "layered hexagonal (held flat)": {"r²SCAN+rVV10": {"a_A": 4.082, "c_A": 5.801, "c_over_a": 1.421, "mean_u": 0.5, "least_and_most_buckling_of_a_column_A": [0.0, 0.0], "volume_per_cation_site_A3": 41.86, "by_element": {"Zn": {"coordination": 3.4, "bond_A": 2.323, "bader_charge_e": 1.0}, "Cd": {"coordination": 4.2, "bond_A": 2.556, "bader_charge_e": 0.98}, "S": {"coordination": 3.5, "bond_A": 2.382, "bader_charge_e": -0.99}}}, "r²SCAN": {"a_A": 4.083, "c_A": 5.92}, "PBEsol": {"a_A": 4.081, "c_A": 5.719}, "LDA": {"a_A": 4.04, "c_A": 5.634}, "gap_eV": {"r²SCAN+rVV10": 1.85, "r²SCAN": 1.97, "PBEsol": 1.35, "LDA": 1.24, "HSE06": 2.53}, "last_filled_and_first_empty_levels'_shifts_from_the_wurtzite_phase_eV": {"HSE06": [-0.04, -0.43]}}, "rock salt": {"search": "PET-MAD relaxed 27 starts, of which 0 kept this phase, and r²SCAN+rVV10 refined 2.", "not_found": "In r²SCAN+rVV10 it distorted past our own limit of 0.40 Å rms. It ended 0.41 Å rms from that lattice's sites. That end lies at +376.8 meV per formula unit from the wurtzite phase."}, "zinc blende": {"search": "PET-MAD relaxed 51 starts, of which 51 kept this phase, and r²SCAN+rVV10 refined 2.", "r²SCAN+rVV10": {"a_A": 5.525, "volume_per_cation_site_A3": 42.16, "by_element": {"Zn": {"coordination": 4.0, "bond_A": 2.337, "bader_charge_e": 0.97}, "Cd": {"coordination": 4.0, "bond_A": 2.514, "bader_charge_e": 0.93}, "S": {"coordination": 3.9, "bond_A": 2.381, "bader_charge_e": -0.95}}}, "r²SCAN": {"a_A": 5.548}, "PBEsol": {"a_A": 5.508}, "LDA": {"a_A": 5.446}, "gap_eV": {"r²SCAN+rVV10": 2.17, "r²SCAN": 2.18, "PBEsol": 1.61, "LDA": 1.6, "HSE06": 2.85}, "last_filled_and_first_empty_levels'_shifts_from_the_wurtzite_phase_eV": {"HSE06": [-0.01, -0.08]}}}, "r²SCAN+rVV10_structure_of_the_wurtzite_phase": {"cell_A": [[11.714, 0.0, 0.0], [0.0, 13.526, 0.0], [0.0, 0.0, 12.785]], "fractional_positions": {"Zn": "0.9976 0.0088 0.9991; 0.1636 0.2468 0.0000; 0.9972 0.1621 0.2487; 0.9940 0.0068 0.5002; 0.1577 0.2505 0.5003; 0.9952 0.1673 0.7502; 0.1596 0.4132 0.7515; 0.9966 0.6726 0.2587; 0.1606 0.9240 0.2506; 0.9930 0.4975 0.5082; 0.9941 0.6667 0.7434; 0.1581 0.9201 0.7500; 0.3312 0.1667 0.2551; 0.5049 0.4109 0.2500; 0.5076 0.2498 0.4931; 0.3340 0.4963 0.0020; 0.5034 0.7454 0.9953; 0.5042 0.9201 0.2548; 0.5101 0.7520 0.5038; 0.5060 0.9147 0.7457; 0.8321 0.2465 0.9958; 0.6709 0.1641 0.2553; 0.6725 0.9995 0.5002; 0.8333 0.2477 0.5024; 0.6729 0.1633 0.7428; 0.8329 0.4144 0.7477; 0.6654 0.4999 0.9960; 0.8364 0.9218 0.2563; 0.6722 0.5006 0.5031; 0.8326 0.7519 0.5029; 0.6729 0.6692 0.7479; 0.8368 0.9199 0.7434", "Cd": "0.1630 0.4111 0.2490; 0.9972 0.4923 0.9942; 0.1608 0.7539 0.0032; 0.1619 0.7539 0.4979; 0.3354 0.9964 0.0063; 0.5039 0.2522 0.0070; 0.3368 0.0035 0.4961; 0.3305 0.1648 0.7445; 0.5048 0.4143 0.7462; 0.3378 0.6688 0.2456; 0.3358 0.4956 0.4964; 0.3332 0.6700 0.7535; 0.6677 0.9983 0.0016; 0.8328 0.4123 0.2525; 0.8323 0.7537 0.9994; 0.6665 0.6676 0.2521", "S": "0.9970 0.0012 0.1836; 0.1640 0.2358 0.1835; 0.9957 0.1683 0.4336; 0.1516 0.4137 0.4447; 0.9988 0.0055 0.6835; 0.1524 0.2524 0.6832; 0.9987 0.1710 0.9345; 0.1770 0.4082 0.9355; 0.9979 0.5141 0.1891; 0.1562 0.7587 0.2003; 0.9870 0.6590 0.4405; 0.1530 0.9285 0.4317; 0.9974 0.4996 0.6916; 0.1541 0.7566 0.6946; 0.9977 0.6632 0.9233; 0.1545 0.9265 0.9319; 0.3347 0.0001 0.2042; 0.5023 0.2439 0.2031; 0.3312 0.1828 0.4380; 0.5165 0.4134 0.4337; 0.3329 0.9850 0.6926; 0.5118 0.2412 0.6753; 0.3268 0.1704 0.9407; 0.4996 0.4251 0.9412; 0.3435 0.4912 0.1851; 0.5042 0.7654 0.1765; 0.3466 0.6745 0.4429; 0.5142 0.9130 0.4368; 0.3209 0.4937 0.6919; 0.5123 0.7522 0.6854; 0.3382 0.6612 0.9508; 0.5012 0.9047 0.9276; 0.6694 0.0007 0.1984; 0.8330 0.2383 0.1805; 0.6716 0.1637 0.4385; 0.8323 0.4127 0.4491; 0.6694 0.9989 0.6844; 0.8340 0.2499 0.6857; 0.6732 0.1691 0.9253; 0.8194 0.4082 0.9314; 0.6588 0.4954 0.1783; 0.8418 0.7602 0.1953; 0.6702 0.6653 0.4482; 0.8357 0.9167 0.4402; 0.6788 0.5067 0.6848; 0.8339 0.7545 0.6863; 0.6614 0.6611 0.9313; 0.8450 0.9248 0.9254"}}, "run_times": ["one phase's search with PET-MAD, and its r²SCAN+rVV10 relaxations in our DFT code, 6 runs (96 atoms): 119 to 1,054 s each on 8 vCPUs (AMD EPYC, AMD EPYC 9755, Intel Xeon).", "one route's r²SCAN+rVV10 relaxations and elastic bands in our DFT code, with starts and steps from PET-MAD (96 atoms): 1,254 s on 8 vCPUs (AMD EPYC 9755).", "r²SCAN+rVV10 single points in our DFT code, with a search for lower electronic states and Bader charges (96 atoms): 1,483 s on 8 vCPUs (AMD EPYC 9755).", "the phases, bands and saddle relaxed again in r²SCAN, in our DFT code, with steps from PET-MAD (96 atoms): 1,731 s on 8 vCPUs (AMD EPYC 9755).", "r²SCAN single points in our DFT code, with a search for lower electronic states (96 atoms): 224 s on 8 vCPUs (AMD EPYC 9755).", "the phases, bands and saddle relaxed again in PBEsol, in our DFT code, with steps from PET-MAD (96 atoms): 1,106 s on 8 vCPUs (AMD EPYC 9755).", "PBEsol single points in our DFT code, with a search for lower electronic states (96 atoms): 204 s on 8 vCPUs (AMD EPYC 9755).", "the phases, bands and saddle relaxed again in LDA, in our DFT code, with steps from PET-MAD (96 atoms): 1,478 s on 8 vCPUs (AMD EPYC 9755).", "LDA single points in our DFT code, with a search for lower electronic states (96 atoms): 158 s on 8 vCPUs (AMD EPYC 9755).", "HSE06 single points in our DFT code, with a search for lower electronic states (96 atoms): 53 s on one H100."]}